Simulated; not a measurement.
{"formula": "BaHf(PO4)2", "space_group": "C2/m", "property": "phonon spectrum", "method": {"name": "harmonic phonons by finite displacements in r²SCAN", "program": "Our DFT code for the forces and phonopy 4.13 for the interpolation, with our own scripts for the force constants and sums", "known_error": "In our tests of r²SCAN, 11 of 136 crystals with a measured structure had an imaginary mode, and in 7 crystals whose lowest mode was at 20i to 73i cm⁻¹, VASP's lay within 9 cm⁻¹ of it."}, "notes": ["The force constants are from frozen waves at 10 distinct wavevectors, on a superlattice that is at least 10 Å across.", "The LO–TO splitting is from Born charges and ε∞ found by perturbation theory in our DFT code with r²SCAN.", "The zone's boundary is listed only where a wave doubles the cell.", "The dispersion's lines are in the reciprocal axes of the conventional cell, and run from Γ up to the wave that doubles the primitive cell. A point with * is interpolated, which is least sure for the lowest branches, and can make a real mode imaginary. At ζ = 0 the longitudinal modes have their shift for that direction.", "A negative frequency is an imaginary one.", "Wavevectors q are in the reciprocal axes of the conventional cell.", "The values leave out spin–orbit coupling.", "The remaining notes are on the crystal's structure and ground state.", "The gap in r²SCAN is typically 20 to 30% too narrow, by our tests."], "caution": "Some of these results are doubtful; see the notes after them.", "values": {"has_imaginary_modes": true, "most_imaginary_frequency_cm-1": -34, "most_imaginary_at": "q = (1, 0, 1/2)", "highest_frequency_cm-1": 1197, "optical_frequencies_at_gamma_cm-1": [46, 56, 96, 96, 118, 138, 155, 172, 193, 212, 213, 230, 243, 309, 341, 392, 414, 421, 456, 524, 545, 577, 580, 623, 644, 954, 973, 976, 1002, 1033, 1052, 1104, 1197], "frequencies_at_zone_boundary_cm-1": {"q = (1, 0, 1/2)": [-34, 55, 78, 92, 98, 113, 120, 131, 142, 153, 200, 205, 233, 237, 243, 252, 297, 304, 391, 421, 423, 452, 529, 554, 577, 581, 632, 654, 959, 980, 1004, 1019, 1030, 1116, 1135, 1169], "q = (0, 0, 1/2)": [-7, 41, 48, 52, 79, 87, 102, 117, 150, 157, 169, 201, 201, 223, 224, 244, 337, 363, 397, 413, 423, 455, 531, 544, 578, 579, 643, 646, 955, 974, 976, 1002, 1039, 1053, 1195, 1196], "q = (1/2, 1/2, 0)": [-7, 50, 64, 79, 103, 118, 127, 151, 156, 166, 185, 214, 223, 234, 258, 280, 291, 307, 387, 388, 431, 470, 523, 546, 589, 596, 632, 635, 969, 988, 988, 1029, 1032, 1117, 1125, 1178], "q = (1, 0, 0)": [28, 49, 63, 86, 91, 94, 134, 136, 150, 167, 187, 204, 237, 238, 239, 253, 298, 302, 399, 410, 423, 450, 529, 554, 577, 582, 644, 646, 958, 981, 1006, 1019, 1027, 1118, 1131, 1178], "q = (1/2, 1/2, 1/2)": [45, 52, 75, 83, 106, 117, 127, 139, 158, 170, 187, 200, 227, 234, 261, 272, 290, 308, 387, 389, 441, 465, 523, 546, 586, 598, 629, 638, 969, 988, 996, 1028, 1030, 1104, 1126, 1179]}, "dispersion_cm-1": {"(ζ, 0, 0)": {"ζ = 0": [0, 0, 0, 46, 66, 95, 96, 120, 138, 156, 172, 193, 212, 230, 243, 276, 328, 341, 400, 414, 421, 456, 541, 545, 577, 580, 624, 644, 954, 976, 1002, 1005, 1052, 1104, 1150, 1197], "ζ = 1/2": [28, 44, 59, 69, 83, 98, 116, 129, 138, 164, 183, 203, 225, 228, 241, 270, 292, 326, 398, 416, 422, 454, 532, 552, 577, 581, 633, 647, 956, 979, 1001, 1017, 1037, 1111, 1142, 1186], "ζ = 1": [28, 49, 63, 86, 91, 94, 134, 136, 150, 167, 187, 204, 237, 238, 239, 253, 298, 302, 399, 410, 423, 450, 529, 554, 577, 582, 644, 646, 958, 981, 1006, 1019, 1027, 1118, 1131, 1178]}, "(0, ζ, 0)": {"ζ = 0": [0, 0, 0, 56, 66, 96, 101, 118, 138, 155, 172, 195, 212, 213, 243, 305, 309, 341, 392, 414, 439, 456, 524, 545, 580, 583, 623, 644, 973, 976, 1002, 1033, 1052, 1104, 1109, 1197], "ζ = 1/2": [14, 60, 74, 81, 100, 126, 128, 141, 162, 180, 186, 204, 214, 237, 258, 281, 293, 301, 382, 396, 431, 470, 522, 548, 586, 601, 632, 635, 971, 983, 994, 1025, 1038, 1116, 1122, 1179], "ζ = 2/3*": [-14, 51, 81, 83, 113, 122, 129, 142, 156, 183, 189, 205, 217, 246, 250, 268, 291, 301, 385, 398, 426, 466, 525, 547, 585, 598, 636, 640, 964, 984, 999, 1025, 1032, 1120, 1123, 1174], "ζ = 1": [28, 49, 63, 86, 91, 94, 134, 136, 150, 167, 187, 204, 237, 238, 239, 253, 298, 302, 399, 410, 423, 450, 529, 554, 577, 582, 644, 646, 958, 981, 1006, 1019, 1027, 1118, 1131, 1178]}, "(0, 0, ζ)": {"ζ = 0": [0, 0, 0, 46, 57, 95, 96, 136, 138, 167, 172, 193, 212, 218, 230, 243, 341, 360, 395, 414, 421, 456, 530, 545, 577, 580, 644, 645, 954, 973, 976, 1002, 1039, 1052, 1194, 1197], "ζ = 1/4*": [24, 25, 40, 50, 54, 91, 100, 131, 141, 164, 170, 196, 205, 223, 227, 243, 339, 361, 396, 413, 422, 455, 530, 544, 578, 579, 644, 646, 955, 974, 976, 1002, 1039, 1053, 1195, 1196], "ζ = 1/2": [-7, 41, 48, 52, 79, 87, 102, 117, 150, 157, 169, 201, 201, 223, 224, 244, 337, 363, 397, 413, 423, 455, 531, 544, 578, 579, 643, 646, 955, 974, 976, 1002, 1039, 1053, 1195, 1196]}}, "density_of_states": {"bin_width_cm-1": 100, "percent_of_modes": [13, 18, 15, 7, 7, 11, 6, 0, 0, 8, 7, 7], "percent_imaginary": 0.2}, "mean_frequency_cm-1": null, "zero_point_energy_meV_per_atom": null, "vibrational_entropy_J_per_K_mol_atoms": null, "isochoric_heat_capacity_J_per_K_mol_atoms": null}, "structure": {"cell": {"a": 8.546, "b": 5.313, "c": 7.892, "beta": 93.46}, "sites": [["Ba", "2a", 0, 0, 0], ["Hf", "2c", 0, 0, 0.5], ["P", "4i", 0.3636, 0, 0.719], ["O", "4i", 0.2282, 0, 0.5828], ["O", "4i", 0.313, 0, 0.8991], ["O", "8j", 0.0349, 0.2637, 0.3111]], "relaxed_in": "r²SCAN", "starting_structure": "a calculated one from the Materials Project"}, "ground_state": {"method": "r²SCAN", "program": "our DFT code", "energy_above_hull_meV_per_atom": 0, "magnetic_order": "none"}, "notes_on_the_results": {"notes": ["There are imaginary modes at 4 of the 10 wavevectors that were calculated. The lowest calculated mode is 34i cm⁻¹ at q = (1, 0, 1/2). It has 70% of its kinetic energy on Ba and 29% on O, and moves the atoms mostly along b. Ba moves furthest. So the crystal would distort at 0 K, unless zero-point motion prevents it. Heat can make such a structure stable, which harmonic phonons can't show.", "The optical frequencies at Γ are without the shift of the longitudinal modes, which takes none above the highest.", "The sums over the modes don't count as values, since they need every mode to be real. With every imaginary mode, which is 0.2% of all, taken as a real one of the same size, the sums over the zone give a mean frequency of 461 cm⁻¹, a zero-point energy of 85.8 meV per atom, and at 298 K an entropy of 20.3 and a heat capacity of 16.8 J/(K·mol of atoms). The lowest gap in the spectrum runs from 363 to 382 cm⁻¹."]}, "run_times": {"this_property": ["Our DFT code, r²SCAN single point, 101 runs: from 9 s (12 atoms, 64 k-points) to 51 s (24 atoms, 32 k-points) on 4 vCPUs, summing to 43 min.", "Our DFT code, r²SCAN single point, 41 runs (48 atoms, 16 k-points): 10 to 24 s each on 16 vCPUs (AMD EPYC), summing to 11 min.", "Our DFT code, r²SCAN DFPT permittivity and Born charges with their ground state (12 atoms, 48 k-points, further k-points of its own for the field's response): 11 s on 16 vCPUs (AMD EPYC).", "phonopy, phonon spectrum and thermal properties from given force constants (12 atoms): 4 s on 4 vCPUs (AMD EPYC).", "phonopy, phonon density of states from given force constants (12 atoms): 2 s on 4 vCPUs (AMD EPYC).", "phonopy, phonon dispersion from given force constants (12 atoms): 2 s on 4 vCPUs (AMD EPYC).", "Together these used 6.0 vCPU-hours."]}}